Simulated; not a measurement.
{"formula": "SrP2O6", "space_group": "C2/c", "property": "orbital make-up of the electronic states", "method": {"name": "r²SCAN, with Löwdin's projections of the states", "program": "our DFT code", "known_error": "In our tests on 61 crystals, our DFT code and VASP agreed within 0.05 eV on a centre and 1 point on a share nine times in ten, but another choice of orbitals often changes a share by 10 to 60% of itself, and typically moves a centre by 0.1 eV, or by 0.3 for an early metal's d and 0.7 for a metal's p."}, "notes": ["Our DFT code projects the states on free atoms' orbitals, made orthogonal by Löwdin's method, and our own script averages over energy, so counts and shares are approximate.", "A shell's centre is the mean energy of the middle 80% of its filled states, over all its element's atoms, and its marks are the means around their 10% and 90% points. Its count includes its share of the bonds, so a formally empty shell has one too.", "What a shell has below the lowest energy that is counted, as in the 2s bands of N, O and F, is left out, so its count can be short.", "Energies are from the valence-band top, and states are counted down to −12 eV. A shell may have gaps between its marks, so its centre is a mean and needn't be a level. Weight in a distant band can pull a mark far out, and the centre too.", "The shares of the highest filled and the lowest empty state are means over any states that are degenerate with them. Those within 0.3 eV can differ, since a flatter band nearby can outweigh that state.", "The empty d shell of Sr is projected on for the shares, and not for the counts.", "The d shell of Sr is wide enough to take in part of the neighbours' states, so its weight in the filled states can be too high.", "The remaining notes are on the crystal's structure and ground state.", "The gap in r²SCAN is typically 20 to 30% too narrow, by our tests."], "caution": "Some of these results are doubtful; see the notes after them.", "structure": {"cell": {"a": 10.618, "b": 10.648, "c": 4.601, "beta": 97.13}, "sites": [["Sr", "4e", 0, 0.1413, 0.25], ["P", "8f", 0.2277, 0.4177, 0.1731], ["O", "8f", 0.1293, 0.0847, 0.7742], ["O", "8f", 0.1555, 0.3047, 0.2335], ["O", "8f", 0.1819, 0.4619, 0.846]], "relaxed_in": "r²SCAN", "starting_structure": "a calculated one from the Alexandria database"}, "values": {"filled_shells": {"P 3p": {"electrons_per_atom": 1.1, "centre_eV": -5.23, "lower_mark_eV": -9.5, "upper_mark_eV": -1.6}, "O 2p": {"electrons_per_atom": 5.0, "centre_eV": -2.46, "lower_mark_eV": -6.6, "upper_mark_eV": -0.3}}, "shares_within_0.3_eV_of_the_valence_band_top_percent": {"O 2p": 96, "Sr 4d": 1, "P 3p": 1, "the rest": 2}, "shares_within_0.3_eV_of_the_conduction_band_bottom_percent": {"O 2p": 4, "P 3p": 1, "Sr 4d": 1, "the rest": 94}, "shares_of_the_highest_filled_state_percent": {"O 2p": 98, "P 3p": 1, "the rest": 2}, "shares_of_the_lowest_empty_state_percent": {"O 2p": 3, "P 3p": 1, "Sr 4d": 1, "the rest": 96}}, "ground_state": {"method": "r²SCAN", "program": "our DFT code", "energy_above_hull_meV_per_atom": 22, "magnetic_order": "none"}, "notes_on_the_results": {"notes": ["The rest of the states lies in shells that aren't named, such as most elements' outer s, or in no orbital, as between the atoms. At the conduction-band bottom it is so large that the named shells are a poor description. Most metals' empty p shells aren't projected on, so their neighbours' counts and shares take in part of that weight.", "The remaining notes are on the crystal's structure and ground state.", "The crystal lies 22 meV per atom above another structure of this formula, a measured one (COD 8104077) in space group P2_1/c."]}, "run_times": {"this_property": ["Our DFT code, r²SCAN single point with density of states, 2 runs (18 atoms, 96 k-points, 768-point k-mesh for the density of states): 33 to 39 s each on 16 vCPUs.", "Of these, the runs added for the analysis of the shells (methods run: r²SCAN) used 10 vCPU-minutes.", "Of these, the runs added for the analysis of the band edges (methods run: r²SCAN) used 8.8 vCPU-minutes.", "A calculation may also rest on runs that weren't added for it."]}}